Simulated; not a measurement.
{"formula": "BeSiP2", "space_group": "I-42d", "property": "elastic stiffness", "method": {"name": "r²SCAN, from the stresses under strains of about 1% with the atoms relaxed, at 0 K", "program": "dft", "known_error": "In our tests of r²SCAN on semiconductors and insulators without moments, the bulk modulus was typically 6% from the measured one (167 crystals), and the shear modulus 4%, mostly too high (57)."}, "notes": ["The constants are the independent ones, in Voigt's notation, with x along a and y in the plane of a and b.", "The first three moduli are a polycrystal's, as Hill's means of Reuss's and Voigt's bounds, and they give the sound speeds and the Debye temperature. The hydrostatic bulk modulus is a single crystal's, in the limit of zero pressure. The minimum conductivity is Cahill's estimate of what vibrations alone would carry in the same solid fully disordered, at high temperature, and isn't the crystal's.", "An elastically stable crystal can still have unstable vibrations.", "The remaining notes are on the crystal's structure and ground state.", "The gap in r²SCAN is typically 20 to 30% too narrow, by our tests."], "structure": {"cell": {"a": 5.116, "c": 10.201}, "sites": [["Be", "4a", 0, 0, 0], ["Si", "4b", 0, 0, 0.5], ["P", "8d", 0.2366, 0.25, 0.125]], "relaxed_in": "r²SCAN", "starting_structure": "a calculated one from the Alexandria database"}, "values": {"bulk_modulus_GPa": 99.8, "shear_modulus_GPa": 76.4, "young_modulus_GPa": 183, "poisson_ratio": 0.2, "elastically_stable": true, "elastic_constants_GPa": {"C11": 175, "C12": 59.8, "C13": 62.0, "C33": 180, "C44": 92.6, "C66": 91.1}, "density_g_per_cm3": 2.46, "hydrostatic_bulk_modulus_GPa": 99.8, "bulk_modulus_bounds_GPa": [99.8, 99.8], "shear_modulus_bounds_GPa": [74.4, 78.4], "universal_anisotropy_index": 0.27, "bulk_over_shear_modulus": 1.31, "young_moduli_along_x_y_z_GPa": [144, 144, 147], "linear_compressibilities_along_x_y_z_per_TPa": [3.41, 3.41, 3.21], "longitudinal_sound_speed_km_per_s": 9.05, "transverse_sound_speed_km_per_s": 5.57, "mean_sound_speed_km_per_s": 6.14, "debye_temperature_K": 716, "minimum_lattice_thermal_conductivity_W_per_m_K": 1.7}, "ground_state": {"method": "r²SCAN", "program": "dft", "energy_above_hull_meV_per_atom": 0, "magnetic_order": "none"}, "run_times": {"this_property": ["r²SCAN relaxation in a fixed cell for the elastic constants, 4 runs (8 atoms, 128 k-points): from 10 s (4 steps) to 24 s (5 steps) on 4 vCPUs, summing to 61 s."]}}